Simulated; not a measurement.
{"material": "MgCu₂ on diamond(001)", "family": "contacts to diamond", "design": {"semiconductor": "diamond", "face": "(001)", "contact": "MgCu2", "termination": null}, "name": "MgCu₂ on diamond(001)", "semiconductor": "diamond", "semiconductor_face": "(001)", "contact": "MgCu2", "contact_structure": "relaxed from COD 1524810", "contact_space_group": "Fd-3m", "spin": "none, so any magnetic order is left out", "terminating_element": null, "segregated_element": null, "method": "Periodic cells of alternating semiconductor and contact, each with two interfaces and its own orientation of the contact, which takes the strain. The learned potential PET-MAD chose each cell's endings and arrangement. Our DFT code then relaxed all but the semiconductor's middle in r²SCAN (PAW, 480 eV). A barrier joins r²SCAN's Fermi level to the bulk's HSE06 band edges through the electrostatic potential in that middle, with spin–orbit coupling in the valence edge. It and the interface energy are means of the cell's two interfaces. The interface energy is against the bulk semiconductor and the strained contact, whose strain energy is the learned potential's, at the chemical potentials given, which are in the middle of any range that is left free, and against the pure element for any added atoms. That with no reservoir has each cell at the potentials that favour it least, of those that the two crystals allow. A relaxation has settled once its forces are under 0.12 eV/Å and the next step promises under 0.03 eV, or once they are under 0.35 eV/Å and two steps have gained under 0.03 eV.", "check_against_measurements": {"summary": "This method failed its comparison with measurements on such contacts. Against published hole barriers of 38 contacts on bare or terminated diamond, it was 0.62 eV off (root mean square), and 0.31 eV too high on average. The difference between two contacts or terminations was 0.66 eV off, which ties with the 0.67 eV of predicting none. Compounds and interface energies are unchecked. That comparison came before terminated faces were made to keep their order, and a rerun of most of those cases was no better. The calculated gap is 5.30 eV, against a measured 5.47 (as quoted by Baumann and Nemanich, Journal of Applied Physics 83, 2072, 1998). So these values are this method's, and aren't known to be a real contact's.", "properties": {}}, "notes": ["with one cell, the barrier is that of the arrangement found, and another search could give a different one", "every interface is clean and at 0 K; the search lets the outer 3 to 4 Å of each crystal mix, which for a reactive metal can take up most or all of the contact, as that may be only 11 Å thick", "the search is short and can miss the lowest arrangement, and the barriers have no image lowering or band bending", "the k-mesh is shifted to leave out the zone's centre, so states at a band's very edge aren't sampled; a negative barrier means that the Fermi level lies in the band, and its size is rough", "VASP supplied the band edges' small steps from the k-mesh to the true extrema, and the spin–orbit shift"], "electron_barrier_eV": 4.26, "hole_barrier_eV": 1.03, "hse06_band_gap_eV": 5.3, "interface_energy_J_per_m2": 3.67, "interface_energy_with_no_reservoir_J_per_m2": 3.73, "values_are": "means over the cells", "cells_without_a_result": 0, "barrier_standard_error_eV": 0.14, "barrier_standard_error_is": "from the 0.14 eV by which such a contact's cells usually scatter", "chemical_potentials_against_the_elements_eV": {"C": 0.0, "Mg": -0.19, "Cu": -0.1}, "cells": [{"contact_face": "(100)", "contact_strains_percent": [2.4, 2.4], "area_angstrom2": 25.4, "formula": "C88Cu14Mg8", "electron_barrier_eV": 4.26, "hole_barrier_eV": 1.03, "interface_energy_J_per_m2": 3.67, "k_mesh": [6, 6, 1], "largest_force_eV_per_angstrom": 0.254, "relaxation_settled": true, "thickest_mixed_layer_angstrom": 0.0, "contact_atoms": 22, "contact_atoms_over_3.6_angstrom_from_the_semiconductors": 14, "structure_from_the_learned_potential": {"lattice_angstrom": [[5.035, 0.0, 0.0], [0.0, 5.035, 0.0], [-1.251, 0.006, 32.611]], "species": ["Cu", "Cu", "Mg", "Cu", "Cu", "Mg", "C", "C", "C", "C", "C", "C", "C", "C", "C", "C", "C", "C", "C", "C", "C", "C", "C", "C", "C", "C", "C", "C", "C", "C", "C", "C", "C", "C", "C", "C", "C", "C", "C", "C", "C", "C", "C", "C", "C", "C", "C", "C", "C", "C", "C", "C", "C", "C", "C", "C", "C", "C", "C", "C", "C", "C", "C", "C", "C", "C", "C", "C", "C", "C", "C", "C", "C", "C", "C", "C", "C", "C", "C", "C", "C", "C", "C", "C", "C", "C", "C", "C", "C", "C", "C", "C", "C", "C", "Mg", "Cu", "Cu", "Mg", "Cu", "Cu", "Mg", "Cu", "Cu", "Mg", "Cu", "Cu", "Mg", "Cu", "Cu", "Mg"], "cartesian_positions_angstrom": [[1.258, 3.765, -13.338], [1.26, 1.271, -13.339], [3.778, 5.035, -12.556], [0.002, 2.517, -11.602], [2.518, 2.519, -11.601], [1.26, 5.036, -10.909], [0.007, 1.718, -9.718], [5.036, 3.313, -9.717], [2.524, 1.713, -9.716], [2.516, 3.309, -9.715], [3.785, 1.346, -8.939], [3.776, 3.676, -8.932], [1.259, 3.673, -8.905], [1.264, 1.362, -8.906], [3.778, -0.008, -8.118], [1.258, 5.03, -8.091], [1.265, 2.518, -7.894], [3.782, 2.514, -7.909], [2.524, 0.005, -7.178], [5.038, -0.005, -7.175], [5.036, 2.52, -7.062], [2.517, 2.516, -7.056], [5.034, 3.79, -6.219], [2.521, 1.246, -6.219], [5.034, 1.242, -6.226], [2.523, 3.795, -6.226], [1.256, 1.238, -5.337], [1.264, 3.796, -5.331], [3.776, 3.796, -5.338], [3.784, 1.244, -5.336], [1.261, 2.515, -4.453], [3.779, 2.521, -4.454], [1.257, 0.003, -4.438], [3.773, -0.002, -4.442], [2.518, 2.518, -3.561], [2.518, 0.0, -3.561], [0.0, 2.518, -3.561], [0.0, 0.0, -3.561], [2.518, 3.777, -2.67], [2.518, 1.259, -2.67], [0.0, 3.777, -2.67], [0.0, 1.259, -2.67], [3.777, 1.259, -1.78], [3.777, 3.777, -1.78], [1.259, 1.259, -1.78], [1.259, 3.777, -1.78], [3.777, 2.518, -0.89], [3.777, 5.036, -0.89], [1.259, 2.518, -0.89], [1.259, 5.036, -0.89], [0.0, 0.0, 0.0], [0.0, 2.518, 0.0], [2.518, 0.0, 0.0], [2.518, 2.518, 0.0], [0.0, 1.259, 0.89], [0.0, 3.777, 0.89], [2.518, 1.259, 0.89], [2.518, 3.777, 0.89], [1.259, 3.777, 1.78], [1.259, 1.259, 1.78], [3.777, 3.777, 1.78], [3.777, 1.259, 1.78], [1.259, 0.0, 2.67], [1.259, 2.518, 2.67], [3.777, 0.0, 2.67], [3.777, 2.518, 2.67], [2.518, 2.518, 3.561], [2.518, 0.0, 3.561], [5.036, 2.518, 3.561], [5.036, 0.0, 3.561], [5.035, 3.763, 4.457], [5.041, 1.273, 4.456], [2.516, 3.758, 4.453], [2.52, 1.278, 4.452], [3.774, 3.759, 5.345], [1.259, 3.759, 5.34], [1.266, 1.277, 5.344], [3.779, 1.276, 5.335], [1.263, 5.034, 6.184], [3.772, 5.037, 6.184], [3.781, 2.514, 6.294], [1.269, 2.518, 6.295], [5.036, 5.037, 7.014], [2.52, 0.003, 7.026], [5.041, 2.518, 7.203], [2.524, 2.525, 7.225], [5.038, 3.881, 8.024], [5.036, 1.161, 8.022], [2.522, 1.17, 8.044], [2.523, 3.874, 8.053], [3.78, 0.802, 8.837], [3.778, 4.242, 8.835], [1.264, 0.804, 8.836], [1.263, 4.244, 8.834], [5.041, 2.52, 10.035], [3.783, 5.037, 10.727], [1.261, 5.04, 10.724], [2.525, 2.518, 11.69], [5.043, 3.793, 12.466], [5.042, 1.251, 12.468], [2.524, 5.036, 13.278], [1.26, 2.522, 14.184], [3.792, 2.522, 14.184], [5.042, 5.039, 15.018], [2.526, 1.264, 15.871], [2.526, 3.781, 15.87], [5.043, 2.52, 16.725], [3.793, 5.04, 17.558], [1.262, 5.04, 17.558], [2.524, 2.523, 18.465]]}, "structure_relaxed_in_r2scan": {"lattice_angstrom": [[5.035, 0.0, 0.0], [0.0, 5.035, 0.0], [-1.258, 0.003, 32.558]], "species": ["Cu", "Cu", "Mg", "Cu", "Cu", "Mg", "C", "C", "C", "C", "C", "C", "C", "C", "C", "C", "C", "C", "C", "C", "C", "C", "C", "C", "C", "C", "C", "C", "C", "C", "C", "C", "C", "C", "C", "C", "C", "C", "C", "C", "C", "C", "C", "C", "C", "C", "C", "C", "C", "C", "C", "C", "C", "C", "C", "C", "C", "C", "C", "C", "C", "C", "C", "C", "C", "C", "C", "C", "C", "C", "C", "C", "C", "C", "C", "C", "C", "C", "C", "C", "C", "C", "C", "C", "C", "C", "C", "C", "C", "C", "C", "C", "C", "C", "Mg", "Cu", "Cu", "Mg", "Cu", "Cu", "Mg", "Cu", "Cu", "Mg", "Cu", "Cu", "Mg", "Cu", "Cu", "Mg"], "cartesian_positions_angstrom": [[1.257, 3.763, -13.34], [1.257, 1.27, -13.34], [3.775, 5.034, -12.431], [0.002, 2.517, -11.622], [2.513, 2.516, -11.621], [1.257, 5.034, -10.864], [-0.004, 1.716, -9.725], [5.026, 3.321, -9.728], [2.523, 1.712, -9.725], [2.518, 3.317, -9.724], [3.778, 1.342, -8.937], [3.774, 3.685, -8.936], [1.253, 3.676, -8.912], [1.258, 1.355, -8.913], [3.767, -0.004, -8.117], [1.252, 5.034, -8.093], [1.26, 2.515, -7.911], [3.773, 2.513, -7.923], [2.514, -0.001, -7.178], [5.024, -0.001, -7.182], [5.032, 2.52, -7.074], [2.518, 2.522, -7.066], [5.034, 3.79, -6.232], [2.52, 1.246, -6.23], [5.032, 1.246, -6.237], [2.521, 3.793, -6.224], [1.256, 1.244, -5.345], [1.257, 3.794, -5.34], [3.781, 3.795, -5.337], [3.778, 1.244, -5.342], [1.26, 2.518, -4.456], [3.777, 2.517, -4.454], [1.258, 0.003, -4.445], [3.777, 0.004, -4.442], [2.518, 2.518, -3.561], [2.518, 0.0, -3.561], [0.0, 2.518, -3.561], [0.0, 0.0, -3.561], [2.518, 3.777, -2.67], [2.518, 1.259, -2.67], [0.0, 3.777, -2.67], [0.0, 1.259, -2.67], [3.777, 1.259, -1.78], [3.777, 3.777, -1.78], [1.259, 1.259, -1.78], [1.259, 3.777, -1.78], [3.777, 2.518, -0.89], [3.777, 5.036, -0.89], [1.259, 2.518, -0.89], [1.259, 5.036, -0.89], [0.0, 0.0, 0.0], [0.0, 2.518, 0.0], [2.518, 0.0, 0.0], [2.518, 2.518, 0.0], [0.0, 1.259, 0.89], [0.0, 3.777, 0.89], [2.518, 1.259, 0.89], [2.518, 3.777, 0.89], [1.259, 3.777, 1.78], [1.259, 1.259, 1.78], [3.777, 3.777, 1.78], [3.777, 1.259, 1.78], [1.259, 0.0, 2.67], [1.259, 2.518, 2.67], [3.777, 0.0, 2.67], [3.777, 2.518, 2.67], [2.518, 2.518, 3.561], [2.518, 0.0, 3.561], [5.036, 2.518, 3.561], [5.036, 0.0, 3.561], [5.04, 3.761, 4.452], [5.04, 1.274, 4.451], [2.521, 3.763, 4.451], [2.521, 1.272, 4.45], [3.779, 3.761, 5.34], [1.264, 3.762, 5.341], [1.264, 1.272, 5.338], [3.778, 1.272, 5.337], [1.259, 5.036, 6.179], [3.773, 5.036, 6.177], [3.773, 2.515, 6.288], [1.264, 2.516, 6.29], [5.033, 5.035, 7.02], [2.518, -0.0, 7.03], [5.035, 2.518, 7.206], [2.52, 2.517, 7.229], [5.032, 3.876, 8.021], [5.033, 1.159, 8.021], [2.515, 1.169, 8.042], [2.514, 3.866, 8.043], [3.768, 0.803, 8.83], [3.768, 4.233, 8.83], [1.262, 0.803, 8.831], [1.259, 4.234, 8.83], [5.032, 2.518, 9.97], [3.777, 5.036, 10.727], [1.253, 5.036, 10.727], [2.515, 2.519, 11.538], [5.034, 3.79, 12.447], [5.034, 1.247, 12.447], [2.516, 5.036, 13.232], [1.254, 2.519, 14.136], [3.779, 2.519, 14.136], [5.034, 5.037, 14.984], [2.517, 1.26, 15.833], [2.517, 3.778, 15.833], [5.035, 2.519, 16.682], [3.78, 5.037, 17.53], [1.254, 5.036, 17.53], [2.517, 2.519, 18.433]]}}], "notes_on_the_results": {"notes": ["the search could add or remove atoms at the chemical potentials given, as if from a reservoir, and the interface energy includes what that gained; had the two crystals been their only source, with pure elements left over, the same cells would give 3.73 J/m², or less if those elements reacted in turn"]}, "run_times": ["structure search with the learned potential PET-MAD (110 atoms): 810 s on 16 vCPUs (AMD EPYC).", "r²SCAN relaxation in our DFT code (110 atoms): 261 s on 16 vCPUs (AMD EPYC).", "r²SCAN single point in our DFT code (110 atoms): 195 s on 16 vCPUs (AMD EPYC)."]}